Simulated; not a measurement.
{"formula": "W2FeB2", "space_group": "P4/mbm", "property": "magnetic moments under pressure", "method": {"name": "r²SCAN, from cells of slightly less and more volume with the shape and atoms relaxed, at 0 K", "program": "dft", "known_error": "In our tests of r²SCAN on three strongly magnetic metals, the net moment's fall with pressure was within 12% of the measured one in two of them, but three times too small in YFe₂, and in 29 crystals whose d ln m/d ln V was 1 or more, another meta-GGA found no magnetic order in half, and typically differed by a factor of two in the rest."}, "notes": ["The values leave out spin–orbit coupling.", "The remaining notes are on the crystal's structure and ground state.", "r²SCAN can give a metal moments that are too large, or that the real one lacks, and can choose the wrong order."], "values": {"log_moment_slope_with_log_volume": 1.36, "hydrostatic_bulk_modulus_GPa": 316}, "structure": {"cell": {"a": 5.785, "c": 3.143}, "sites": [["W", "4g", 0.1781, 0.6781, 0], ["Fe", "2b", 0, 0, 0.5], ["B", "4h", 0.3883, 0.8883, 0.5]], "relaxed_in": "r²SCAN", "starting_structure": "a calculated one from the Materials Project"}, "ground_state": {"method": "r²SCAN", "program": "dft", "energy_above_hull_meV_per_atom": 0, "magnetic_order": "antiferromagnetic"}, "notes_on_the_results": {"notes": ["With 2% less and more volume (steps of 0.02 in ln V), and the shape and atoms relaxed, in the same magnetic order, the pressure changes by +6.60 and −6.06 GPa, which is a bulk modulus of 316 GPa. Each 1% of volume changes a by 0.35% and c by 0.29%.", "The integral of the spin density's size, which is 0.58 μB per atom, changes by −2.74% when squeezed and by +2.71% when stretched, so d ln m/d ln V is 1.36."]}, "run_times": {"this_property": ["r²SCAN relaxation in a fixed cell, 5 runs (20 atoms, 400 k-points, spin-polarised): from 16 s (1 step) to 34 s (3 steps) on 16 vCPUs (AMD EPYC), summing to 2.0 min."]}}